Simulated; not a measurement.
{"formula": "Pr3Cu3Sb4", "space_group": "I-43d", "property": "band gap under pressure", "method": {"name": "r²SCAN, from cells of slightly less and more volume with the shape and atoms relaxed, at 0 K", "program": "our DFT code", "known_error": "In our tests of r²SCAN on nine mostly stiff crystals without moments, the gap's dE/d ln V was on average 1.0 eV from the measured one and its dE/dP 7 meV per GPa, though a soft crystal's error per GPa can be many times that; none of those tests used our PAW files with 4f in the core."}, "notes": ["With 4f held in the core, the band edges are those of the other electrons, and the real crystal may have a 4f level between them.", "The slopes leave out spin–orbit coupling, which can change them.", "The remaining notes are on the crystal's structure and ground state.", "Pr is calculated as trivalent, with its 4f electrons held in the core, so their moment and levels are left out. Its PAW file is pslibrary's, regenerated with an added f projector that was set by agreement with VASP.", "The ground state's values with spin–orbit coupling are our DFT code's without it, plus the changes that VASP finds in r²SCAN, since our DFT code can't add it with our PAW files that hold 4f electrons in the core."], "caution": "Some of these results are doubtful; see the notes after them.", "values": {"gap_slope_with_pressure_meV_per_GPa": -1.6, "gap_slope_with_log_volume_eV": 0.12, "least_direct_gap_slope_with_log_volume_eV": -0.73, "hydrostatic_bulk_modulus_GPa": 76.8}, "structure": {"cell": {"a": 9.803}, "sites": [["Pr", "12a", 0.375, 0, 0.25], ["Cu", "12b", 0.875, 0, 0.25], ["Sb", "16c", 0.0783, 0.0783, 0.0783]], "relaxed_in": "r²SCAN", "starting_structure": "a calculated one from the Materials Project"}, "ground_state": {"method": "r²SCAN", "program": "our DFT code", "energy_above_hull_meV_per_atom": 4, "band_gap_eV": 0.32, "band_gap_with_spin_orbit_eV": 0.22, "magnetic_order_without_4f_moments": "none"}, "notes_on_the_results": {"notes": ["With 1% less and more volume (steps of 0.01 in ln V), and the shape and atoms relaxed, the pressure changes by +0.78 and −0.75 GPa, which is a bulk modulus of 76.8 GPa.", "The r²SCAN gap changes by −1 meV when squeezed and by +2 meV when stretched, so dE/d ln V is 0.12 eV and dE/dP is −1.6 meV per GPa.", "The least direct gap changes by +8 meV when squeezed and by −6 meV when stretched, so its dE/d ln V is −0.73 eV and its dE/dP is 9.5 meV per GPa.", "A slope of under 1 eV in the volume is within the method's error, so even its sign is unsure.", "The remaining notes are on the crystal's structure and ground state.", "The ground state's band edges weren't searched for again with spin–orbit coupling, so its gap with that may be too wide.", "Without spin–orbit coupling, a narrow gap in r²SCAN of a compound of Sb, Te, Hg or Tl can be too wide as well as too narrow."]}, "run_times": {"this_property": ["Our DFT code, r²SCAN relaxation in a fixed cell, 3 runs (20 atoms, 5×5×5 k-mesh): from 15 s (1 step) to 27 s (2 steps) on 16 vCPUs (AMD EPYC), summing to 65 s.", "Our DFT code, r²SCAN single point with band energies, 3 runs (20 atoms, 4×4×4 k-mesh, bands at 10 k-points): 39 to 44 s each on 4 vCPUs (AMD EPYC), summing to 2.1 min.", "Together these used 26 vCPU-minutes."]}}